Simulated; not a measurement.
{"formula": "TlCo2SbCl8", "space_group": "C2/m", "property": "band gap", "method": {"name": "HSE06, without phonons or spin–orbit coupling, but for the values that name the coupling", "program": "dft", "known_error": "In our tests on 44 magnetic insulators of 3d metals, HSE06 missed the measured gap, mostly an edge of absorption, by 0.7 eV on average, and was usually too wide."}, "notes": ["HSE06's band edges were sought on its k-mesh, at points where the ground state's bands lie at or near their edges, and where its own levels pointed to a narrower gap. So a place that symmetry doesn't fix is usually taken from those bands, and is only rough.", "Excitations within a partly filled d shell can absorb light far below this gap.", "That is with the moments along c, and is only an estimate, since a magnet's band edges may be other states in the two methods.", "Coordinates of k are in the reciprocal axes of the conventional cell.", "The remaining notes are on the crystal's structure and ground state.", "r²SCAN+U+rVV10 can choose the wrong magnetic order, or give one to a crystal that really has none."], "values": {"band_gap_eV": 3.61, "gap_type": "indirect, but nearly direct", "valence_top_at": "near k = (0.05, 0.48, −0.5)", "conduction_bottom_at": "zone-boundary point k = (1, 0, 0)", "least_direct_gap_eV": 3.63, "least_direct_gap_at": "zone-boundary point k = (1, 0, 0)", "band_gap_with_spin_orbit_eV": 3.57, "sizes_of_the_largest_moments_within_atomic_spheres_μB": {"Co": 2.58}}, "structure": {"cell": {"a": 10.054, "b": 7.24, "c": 9.2, "beta": 98.76}, "sites": [["Tl", "2a", 0, 0, 0], ["Co", "4i", 0.3951, 0, 0.7269], ["Sb", "2c", 0, 0, 0.5], ["Cl", "4i", 0.2618, 0, 0.4999], ["Cl", "4i", 0.3137, 0, 0.9365], ["Cl", "8j", 0.0358, 0.2494, 0.7172]], "relaxed_in": "r²SCAN+U+rVV10 (U = 2.3 eV on Co)", "starting_structure": "a calculated one from the Alexandria database"}, "ground_state": {"method": "r²SCAN+U+rVV10", "program": "dft", "energy_above_hull_meV_per_atom": 101, "band_gap_eV": 2.77, "band_gap_with_spin_orbit_eV": 2.73, "magnetic_order": "antiferromagnetic"}, "notes_on_the_results": {"notes": ["The gap with spin–orbit coupling is HSE06's, less the 0.04 eV that the coupling takes from the gap in r²SCAN+U+rVV10 on this structure."]}, "run_times": {"this_property": ["HSE06 single point with band energies (12 atoms, 30 k-points, bands at 6 k-points, spin-polarised): 88 s on 16 vCPUs (Intel Xeon)."]}}